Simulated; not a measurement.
{"formula": "Ba3In2O6", "space_group": "I4/mmm", "property": "large polarons", "method": {"name": "r²SCAN, by Fröhlich's model and Feynman's solution of it, from the band masses, the Born charges and the vibrations at Γ", "program": "dft", "known_error": "In our tests on six simple semiconductors and halides, the electrons' coupling lay within 20% of the value that follows from measurements in five (listed by Devreese, arXiv:cond-mat/0004497) and was half of it in CuCl (whose measured phonon we took from memory), and holes, edges of d or f bands and compounds of Pb, Bi or Po weren't tested."}, "notes": ["Spin–orbit coupling is left out. Where an edge is made of the levels of In, other than s levels, it can change that carrier's mass severalfold, and the other values change with the mass.", "Masses are in electron masses, at the polar phonons' energy from each band edge, and α is the Fröhlich coupling. The model leaves out short-range forces, which can trap a carrier whatever its α.", "Here k is in the reciprocal vectors of the cell that is given.", "The remaining notes are on the crystal's structure and ground state.", "The gap of an oxide of Zn, Cd, In or tetravalent Sn in r²SCAN is often half the real one."], "caution": "Some of these results are doubtful; see the notes after them.", "structure": {"cell": {"a": 4.203, "c": 21.652}, "sites": [["Ba", "2a", 0, 0, 0], ["Ba", "4e", 0, 0, 0.1831], ["In", "4e", 0, 0, 0.3977], ["O", "4e", 0, 0, 0.3016], ["O", "8g", 0, 0.5, 0.084]], "relaxed_in": "r²SCAN", "starting_structure": "a measured one from the Crystallography Open Database"}, "values": {"electron_frohlich_coupling": 2.11, "electron_polaron_binding_meV": 97, "electron_polaron_mass_m_e": 0.58, "hole_frohlich_coupling": null, "hole_polaron_binding_meV": null, "hole_polaron_mass_m_e": null, "mean_longitudinal_polar_phonon_meV": 45}, "ground_state": {"method": "r²SCAN", "program": "dft", "energy_above_hull_meV_per_atom": 0, "magnetic_order": "none"}, "notes_on_the_results": {"notes": ["ε∞ is 4.25 and ε₀ is 22.2, and 1/ε∞ − 1/ε₀, as a mean over directions, is 0.190. The longitudinal polar modes that screen most lie between 21 and 76 meV. One mean stands for them only roughly.", "Electrons, at Γ: the conductivity mass is 0.38, and α uses ⟨√m⟩² = 0.38. Summed over the polar modes, α is 2.11, and with a mean phonon of 45 meV the length √(ħ/2mω) is 14.9 Å. The polaron is bound by 97.3 meV, and its mass is 0.58.", "Holes, at the zone-boundary point k = (0.5, 0.5, 0): by our interpolation, one of their bands is flat, or curves the other way, in some direction, so no mass is given, and the model isn't applied.", "Each band within 0.12 eV of an edge is calculated out to 0.4 Å⁻¹ from it, and interpolated smoothly between the calculated directions. The conductivity mass is from the carriers' mean squared speed in those bands, by Boltzmann's weights. Their kT is set to two fifths of the phonons' energy, so that a parabolic band's current would be carried at that energy.", "For the coupling and the range of masses, a band is taken as a parabola in each direction, which understates α and the polaron's mass where it flattens further out. Where it doesn't reach the phonons' energy, the parabola is fitted where it comes nearest to that, and is rough. In the coupling, a split-off band counts by its Boltzmann factor at 300 K, or is left out if it's over 0.04 eV away and flat in some direction. A polaron's mass is the conductivity mass times the factor that Feynman's whole solution gives for the ellipsoid that best fits its band.", "With so narrow a calculated gap, ε∞ and a light band's mass can be far off, and the polarons' values with them."]}, "run_times": {"this_property": ["r²SCAN DFPT Γ-point phonons, permittivity and Born charges with their ground state (11 atoms, 100 k-points, 240-point k-mesh for the field's response in a reduced basis): 2.9 min on 16 vCPUs (AMD EPYC).", "r²SCAN single point with band energies, 3 runs (11 atoms, 64 k-points): from 13 s (bands at 42 k-points) to 55 s (bands at 169 k-points) on 4 vCPUs (Intel Xeon), summing to 82 s.", "Together these used 52 vCPU-minutes."]}}